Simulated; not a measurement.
{"formula": "Hf3Te2", "space_group": "I4/mmm", "property": "Bader charges", "method": {"name": "r²SCAN+rVV10, with Bader's analysis of the density", "program": "our DFT code", "known_error": "In our tests on over 100 crystals, our DFT code's and VASP's mean charges of an element differed by 0.01 e in the median, and by about 0.3 e at most, in perchlorates, where our DFT code's match a calculation with all the electrons."}, "notes": ["Sites are numbered by element in the order of the structure's list, and are given only where an element's atoms differ by 0.05 e or more.", "A Bader charge is not an oxidation state: in a salt it's usually smaller, and in an alloy it also counts how the atoms share the space.", "Our own script averages the atoms' charges, and gives any maximum of the density on a bond between two like atoms of a non-metal or metalloid to those atoms.", "Electrons between the atoms, as in an electride, count as an atom's unless the density has a maximum there.", "The values leave out spin–orbit coupling."], "values": {"mean_charges_e": {"Hf": 0.73, "Te": -1.09}, "charges_of_unlike_sites_e": {"Hf1": 0.65, "Hf2": 0.76}, "mean_basin_volumes_Å3": {"Hf": 18.9, "Te": 33.5}}, "structure": {"cell": {"a": 3.683, "c": 18.253}, "sites": [["Hf", "2a", 0, 0, 0], ["Hf", "4e", 0, 0, 0.4064], ["Te", "4e", 0, 0, 0.1657]], "relaxed_in": "r²SCAN+rVV10", "starting_structure": "a calculated one from the Materials Project"}, "ground_state": {"method": "r²SCAN+rVV10", "program": "our DFT code", "energy_above_hull_meV_per_atom": 0, "magnetic_order": "none"}, "run_times": {"this_property": ["Our DFT code, r²SCAN+rVV10 single point with Bader charges (5 atoms, 800 k-points): 12 s on 4 vCPUs (AMD EPYC)."]}}